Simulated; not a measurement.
{"formula": "Ca2PdAl12", "space_group": "P4/nbm", "property": "plasma frequency and Fermi velocity", "method": {"name": "r²SCAN", "program": "The DFT code and BoltzTraP2 26.3.1", "known_error": "In our tests on 28 metals, its plasma frequencies missed the measured ones by 13% in the median and were mostly too high, most of all in the magnets Fe and FeSn, at 1.7 and 2.6 times the measured."}, "notes": ["BoltzTraP2 interpolated the bands from 1734 irreducible k-points. The sums over the Fermi surface are at 300 K, without spin–orbit coupling. The plasma frequency is Drude's, unscreened. All electrons are taken to have one mean free path λ, which isn't calculated. Correlations that make electrons heavier are left out."], "structure": {"origin_choice": 2, "cell": {"a": 5.987, "c": 16.435}, "sites": [["Ca", "4h", 0.75, 0.25, 0.2493], ["Pd", "2c", 0.75, 0.25, 0], ["Al", "4g", 0.25, 0.25, 0.185], ["Al", "4g", 0.25, 0.25, 0.3409], ["Al", "8m", -0.0001, 0.0001, 0.0865], ["Al", "8m", 0.0776, 0.9224, 0.4316]], "relaxed_in": "r²SCAN", "starting_structure": "a calculated one from the Alexandria database"}, "values": {"plasma_frequency_eV": 4.29, "rms_fermi_velocity_1e5_m_per_s": 7.0, "resistivity_times_mean_free_path_1e-16_ohm_m2": 20.1, "lowest_plasma_frequency_eV": 2.64, "highest_plasma_frequency_eV": 4.9, "resistivity_times_mean_free_path_along_best_axis_1e-16_ohm_m2": 15.7, "resistivity_times_mean_free_path_along_worst_axis_1e-16_ohm_m2": 46.3}, "ground_state": {"method": "r²SCAN", "program": "dft", "energy_above_hull_meV_per_atom": 39, "magnetic_order": "none"}, "notes_on_the_results": {"notes": ["The plasma frequency is 4.90 eV in the ab plane and 2.64 along c, with a root mean square of 4.29. On their own k-mesh, these sums have 0.28 states per eV and atom at the Fermi level.", "The resistivity times λ is 15.7 × 10⁻¹⁶ Ω m² in the ab plane and 46.3 along c, with a harmonic mean of 20.1."]}, "run_times": {"this_property": ["r²SCAN single point with band energies, 12 runs (30 atoms, 100 k-points): from 14 s (bands at 24 k-points) to 77 s (bands at 867 k-points) on 16 vCPUs (AMD EPYC), summing to 8.4 min.", "BoltzTraP2, band interpolation and Boltzmann transport, 6 runs (30 atoms, 14 bands): from 7 s (24 irreducible k-points) to 51 s (1,734 irreducible k-points) on 4 vCPUs (AMD EPYC), summing to 1.9 min.", "Together these used 2.4 vCPU-hours."]}}